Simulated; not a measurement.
{"formula": "CaMgSi", "space_group": "P-62m", "property": "elastic stiffness", "method": {"name": "r²SCAN, from the stresses under strains of about 1% with the atoms relaxed, at 0 K", "program": "dft", "known_error": "In our tests of r²SCAN on semiconductors and insulators without moments, the bulk modulus was typically 6% from the measured one (167 crystals), and the shear modulus 4%, mostly too high (57). The strained cells have tetrahedra with Blöchl's correction."}, "notes": ["The constants are the independent ones, in Voigt's notation, with x along a and y in the plane of a and b.", "The first three moduli are a polycrystal's, as Hill's means of Reuss's and Voigt's bounds, and they give the sound speeds and the Debye temperature. The hydrostatic bulk modulus is a single crystal's, in the limit of zero pressure. The minimum conductivity is Cahill's estimate of what vibrations alone would carry in the same solid fully disordered, at high temperature, and isn't the crystal's.", "An elastically stable crystal can still have unstable vibrations."], "caution": "The crystal's structure or ground state is in some doubt; see the notes after the results.", "values": {"bulk_modulus_GPa": 53.4, "shear_modulus_GPa": 47.0, "young_modulus_GPa": 109, "poisson_ratio": 0.16, "elastically_stable": true, "elastic_constants_GPa": {"C11": 113, "C12": 20.9, "C13": 25.4, "C33": 111, "C44": 50.4}, "density_g_per_cm3": 2.26, "hydrostatic_bulk_modulus_GPa": 53.4, "bulk_modulus_bounds_GPa": [53.4, 53.4], "shear_modulus_bounds_GPa": [46.9, 47.1], "universal_anisotropy_index": 0.02, "bulk_over_shear_modulus": 1.14, "young_moduli_along_x_y_z_GPa": [105, 105, 101], "linear_compressibilities_along_x_y_z_per_TPa": [6.31, 6.31, 6.12], "longitudinal_sound_speed_km_per_s": 7.17, "transverse_sound_speed_km_per_s": 4.56, "mean_sound_speed_km_per_s": 5.02, "debye_temperature_K": 528, "minimum_lattice_thermal_conductivity_W_per_m_K": 1.1}, "structure": {"cell": {"a": 7.273, "c": 4.456}, "sites": [["Ca", "3f", 0.4235, 0, 0], ["Mg", "3g", 0.7486, 0, 0.5], ["Si", "1a", 0, 0, 0], ["Si", "2d", "1/3", "2/3", 0.5]], "relaxed_in": "r²SCAN", "starting_structure": "a calculated one from the Open Quantum Materials Database"}, "ground_state": {"method": "r²SCAN", "program": "dft", "energy_above_hull_meV_per_atom": 13, "magnetic_order": "none"}, "notes_on_the_results": {"notes": ["The remaining notes are on the crystal's structure and ground state.", "The crystal lies 13 meV per atom above another structure of this formula, a measured one (COD 4000954) in space group Pnma.", "In r²SCAN, a gap as narrow as this crystal's is often half the real one, or less."]}, "run_times": {"this_property": ["r²SCAN relaxation in a fixed cell for the elastic constants, 4 runs (9 atoms, 1,500 k-points): from 11 s (3 steps) to 53 s (4 steps) on 16 vCPUs, summing to 1.9 min."]}}